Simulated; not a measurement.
{"formula": "CaPdAu2Ga4", "space_group": "R-3m", "property": "orbital make-up of the electronic states", "method": {"name": "r²SCAN, with Löwdin's projections of the states", "program": "our DFT code", "known_error": "In our tests on 61 crystals, our DFT code and VASP agreed within 0.05 eV on a centre and 1 point on a share nine times in ten, but another choice of orbitals often changes a share by 10 to 60% of itself, and typically moves a centre by 0.1 eV, or by 0.3 for an early metal's d and 0.7 for a metal's p."}, "notes": ["Our DFT code projects the states on free atoms' orbitals, made orthogonal by Löwdin's method, and our own script averages over energy, so counts and shares are approximate.", "A shell's centre is the mean energy of the middle 80% of its filled states, over all its element's atoms, and its marks are the means around their 10% and 90% points. Its count includes its share of the bonds, so a formally empty shell has one too.", "Energies are from the Fermi level, and states are counted down to −12 eV, or −17 for Ga 4s and Ga 4p. A shell may have gaps between its marks, so its centre is a mean and needn't be a level. Weight in a distant band can pull a mark far out, and the centre too.", "Densities of states are of both spins, and are converged to about 5%, except beside narrow peaks and in dips. Those at the Fermi level are averaged over about 0.1 eV, so beside a steep edge they take in its tail.", "The rest of the states lies in shells that aren't named, such as most elements' outer s, or in no orbital, as between the atoms. Most metals' empty p shells aren't projected on, so their neighbours' counts and shares take in part of that weight.", "The empty d shell of Ca is projected on for the shares, and not for the counts.", "The d shell of Ca is wide enough to take in part of the neighbours' states, so its weight at the Fermi level can be too high.", "These states are calculated without spin–orbit coupling, which would split Au 5d."], "structure": {"cell": {"a": 4.342, "c": 28.558}, "sites": [["Ca", "3a", 0, 0, 0], ["Pd", "3b", 0, 0, 0.5], ["Au", "6c", 0, 0, 0.2662], ["Ga", "6c", 0, 0, 0.1375], ["Ga", "6c", 0, 0, 0.4101]], "relaxed_in": "r²SCAN", "starting_structure": "a calculated one from the Alexandria database"}, "values": {"filled_shells": {"Pd 4d": {"electrons_per_atom": 9.2, "centre_eV": -3.81, "lower_mark_eV": -5.6, "upper_mark_eV": -2.4}, "Au 5d": {"electrons_per_atom": 9.6, "centre_eV": -5.02, "lower_mark_eV": -6.1, "upper_mark_eV": -3.8}, "Ga 4s": {"electrons_per_atom": 1.3, "centre_eV": -6.3, "lower_mark_eV": -9.3, "upper_mark_eV": -1.3}, "Ga 4p": {"electrons_per_atom": 2.2, "centre_eV": -3.56, "lower_mark_eV": -7.8, "upper_mark_eV": -0.5}}, "states_at_the_fermi_level_per_eV_per_atom": 0.38, "mean_states_per_eV_per_atom_in_ranges_from_the_fermi_level": {"−1.5 to 0 eV": 0.35, "−0.3 to 0 eV": 0.36, "0 to 0.3 eV": 0.4, "0 to 1.5 eV": 0.37}, "shares_at_the_fermi_level_percent": {"Ga 4p": 56, "Ga 4s": 12, "Ca 3d": 10, "Au 5d": 7, "Pd 4d": 6, "the rest": 9}, "states_at_the_fermi_level_per_eV_per_atom_of_its_element": {"Ca 3d": 0.31, "Pd 4d": 0.18, "Au 5d": 0.1, "Ga 4s": 0.094, "Ga 4p": 0.43}}, "ground_state": {"method": "r²SCAN", "program": "our DFT code", "energy_above_hull_meV_per_atom": 130, "magnetic_order": "none"}, "notes_on_the_results": {"notes": ["Within 1.5 eV of the Fermi level the density of states, per eV and atom and averaged over about 0.1 eV, is highest (0.45) at the upper end of that range. Within 1.5 eV of the Fermi level it is lowest (0.29) at −1.40 eV."]}, "run_times": {"this_property": ["Our DFT code, r²SCAN single point with density of states, 2 runs (8 atoms, 10×10×10 k-mesh, 18×18×18 k-mesh for the density of states): 38 to 49 s each on 16 vCPUs (Intel Xeon).", "Of these, the runs added for the analysis of the shells (methods run: r²SCAN) used 13 vCPU-minutes.", "Of these, the runs added for the analysis of the Fermi level (methods run: r²SCAN) used 10 vCPU-minutes.", "A calculation may also rest on runs that weren't added for it."]}}